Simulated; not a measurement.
{"material": "amorphous In₃₁Si₂₇Zn₂₃Sn₁₉ oxide", "family": "amorphous oxide semiconductors", "design": {"base": "In", "second": "Zn", "second_percent": 23, "third": "Sn", "third_percent": 19, "fourth": "Si", "fourth_percent": 27}, "nominal_atomic_percent": {"In": 11.85, "O": 61.76, "Si": 10.33, "Sn": 7.27, "Zn": 8.8}, "method": "One cell of this glass, which learned potentials quenched from the melt and DFT then relaxed. One cell's values scatter about the glass's. Springs kept the hot anions from pairing. So fast a quench leaves more disorder than a real glass has, and the composition may really crystallise or unmix. VASP then calculated the cells in r²SCAN+rVV10 at one k-point, without spin. A cell counts as relaxed if no force is over 0.15 eV/Å. A learned potential proposes how the ions follow a strain or a field, and directions in which it slides are pinned. That can leave one cell's modulus a fifth too high. The moduli are Voigt's averages, an upper bound. Neighbours are counted within 1.32 times the cation's usual distance to its three nearest anions, and their means are over the cations. The mean bond length averages each kind of bond's median. The formation energy is from the elements' crystals and molecules, whose runs had their own cutoff and k-meshes, with no correction. The electrons' responses are plain r²SCAN's. ε∞ is from our DFT code, by perturbation theory on a 3×3×3 mesh, with the cells as VASP had relaxed them. The ions' part of κ is VASP's, with Born charges from a finite field at one k-point. The spectrum is VASP's, of independent electrons on a 3×3×3 mesh, with the empty bands raised by HSE06's shift. Tauc's line is fitted where α is 30,000 to 200,000 per cm, and no gap is given where it ends well below the cells' lowest transitions. The index is at 633 nm, from our DFT code's ε∞, with that spectrum's dispersion.", "check_against_measurements": {"summary": "Against measurements on dense films and bulk glasses of oxides and oxynitrides, this method's mean error, and its root-mean-square error in a change, were: density 1% low and 5% (45 cases); Young's modulus 18% low and 21% (29 cases); index 1% high and 3% (34 cases); dielectric constant κ 3% low and 37% (76 cases); Tauc gap 13% low and 23% (31 cases, and 1 with no value). Over amorphous materials of all sorts, they were 1% high and 2% for 50 bond lengths, and 1% high and 13% for 53 coordination numbers. No formation energy or thermal conductivity was compared. Those cases had ε∞ from VASP's finite field at one k-point, so the index and κ with our DFT code's ε∞ haven't been compared with measurements.", "properties": {"density": {"bar": "met", "least_change_taken_as_resolved": "12%"}, "Young's modulus": {"bar": "missed, with an error in a change of 21% (23% among films), against a bar of 11% and 64% for predicting no change", "least_change_taken_as_resolved": "26%"}, "refractive index": {"bar": "missed, with an error in a change of 4.1% among films, against a bar of 3.5% and 19% for predicting no change", "least_change_taken_as_resolved": "7%"}, "dielectric constant κ": {"bar": "missed, with an error in a change of 37% (45% among films), against a bar of 15% and 90% for predicting no change", "least_change_taken_as_resolved": "57%"}, "mean bond length": {"bar": "missed, with an error in a change of 2.7% among films, against a bar of 2% and 22% for predicting no change", "least_change_taken_as_resolved": "4%"}, "mean coordination number": {"bar": "missed, with an error in a change of 13% (15% among films), against a bar of 10% and 69% for predicting no change", "least_change_taken_as_resolved": "17%"}}}, "atoms_in_the_cell": {"In": 12, "O": 61, "Si": 10, "Sn": 7, "Zn": 9}, "density_g_per_cm3": 5.133, "youngs_modulus_gpa": 83.826, "mean_coordination": 4.868, "mean_bond_length_angstrom": 1.982, "formation_energy_ev_per_atom": -2.062, "static_dielectric_constant": 10.103, "refractive_index": 1.901, "bulk_modulus_gpa": 88.266, "shear_modulus_gpa": 31.238, "electronic_dielectric_constant": 3.489, "hse06_gap_between_levels_at_gamma_ev": 2.773, "failures": [], "structure_from_the_learned_potential": {"cubic_cell_side_angstrom": 10.956, "positions_angstrom": {"In": [[9.906, 6.852, 6.622], [0.502, 10.808, 10.452], [1.296, 2.196, 7.644], [9.104, 6.395, 1.394], [1.158, 5.262, 0.82], [9.774, 3.936, 3.647], [10.895, 7.379, 3.75], [6.623, 3.688, 2.78], [3.203, 9.612, 8.48], [6.232, 5.414, 10.232], [2.583, 0.115, 5.552], [8.875, 8.401, 9.264]], "O": [[7.479, 9.656, 10.022], [2.443, 9.307, 6.566], [10.164, 4.869, 0.05], [2.533, 6.242, 1.961], [6.79, 1.559, 7.569], [0.684, 6.533, 5.455], [9.442, 10.589, 3.432], [2.36, 3.5, 0.979], [10.333, 9.955, 8.775], [0.663, 2.832, 3.714], [10.317, 9.022, 6.236], [3.702, 7.468, 8.019], [2.427, 3.697, 8.879], [3.56, 7.172, 4.805], [8.944, 7.516, 4.676], [5.996, 7.625, 9.414], [5.517, 8.961, 0.685], [0.609, 10.004, 1.774], [5.798, 8.743, 6.372], [7.11, 10.498, 5.014], [3.23, 9.413, 1.96], [5.47, 5.301, 8.26], [1.806, 6.283, 9.982], [1.511, 8.765, 3.777], [9.814, 5.343, 8.306], [2.965, 0.835, 8.472], [10.715, 5.625, 2.554], [9.605, 10.622, 0.636], [9.662, 8.286, 2.124], [2.017, 0.85, 0.667], [0.577, 3.643, 6.236], [8.076, 7.43, 7.591], [9.115, 4.935, 5.376], [2.65, 4.288, 4.31], [6.987, 1.579, 10.683], [8.209, 6.462, 10.437], [4.264, 5.504, 10.676], [7.914, 5.38, 2.761], [6.051, 5.936, 5.68], [4.633, 2.324, 9.87], [10.514, 7.629, 10.309], [0.658, 1.779, 9.585], [2.499, 2.145, 5.781], [1.74, 9.048, 9.876], [3.089, 5.378, 6.749], [5.039, 5.016, 3.174], [8.511, 1.965, 5.323], [4.646, 0.139, 6.202], [2.184, 0.395, 3.5], [9.181, 2.349, 7.808], [4.758, 1.137, 1.238], [8.574, 2.604, 2.631], [5.043, 10.141, 9.234], [0.801, 7.424, 7.912], [7.069, 10.707, 2.191], [4.825, 9.732, 3.988], [8.832, 10.873, 6.944], [6.05, 1.999, 3.734], [0.562, 0.414, 6.716], [7.883, 4.163, 9.743], [5.805, 3.635, 0.85]], "Si": [[1.909, 9.954, 2.73], [9.945, 9.894, 2.052], [9.164, 5.167, 9.76], [8.236, 1.424, 6.813], [5.938, 9.097, 10.095], [5.587, 10.014, 5.413], [10.373, 10.332, 7.177], [1.611, 3.285, 5.008], [5.551, 2.131, 0.24], [0.975, 7.616, 9.518]], "Sn": [[4.224, 5.302, 4.974], [7.77, 1.012, 3.675], [5.979, 7.094, 7.408], [2.281, 7.311, 6.402], [3.439, 5.457, 8.81], [5.089, 10.321, 2.091], [2.607, 2.201, 10.245]], "Zn": [[7.779, 0.045, 0.432], [1.761, 2.012, 2.252], [8.697, 9.379, 5.092], [3.899, 4.893, 1.571], [7.713, 2.394, 9.129], [7.641, 6.086, 4.598], [4.972, 0.984, 8.056], [9.698, 3.921, 6.879], [3.152, 7.644, 3.004]]}}, "structure_relaxed_by_dft": {"cubic_cell_side_angstrom": 10.946, "positions_angstrom": {"In": [[9.889, 6.838, 6.608], [0.509, 10.795, 10.449], [1.268, 2.201, 7.644], [9.102, 6.396, 1.387], [1.15, 5.245, 0.817], [9.77, 3.941, 3.643], [10.886, 7.377, 3.74], [6.62, 3.7, 2.77], [3.198, 9.598, 8.474], [6.227, 5.406, 10.219], [2.575, 0.115, 5.553], [8.872, 8.388, 9.254]], "O": [[7.478, 9.649, 10.003], [2.431, 9.299, 6.561], [10.155, 4.853, 0.045], [2.517, 6.241, 1.946], [6.79, 1.563, 7.567], [0.683, 6.527, 5.443], [9.433, 10.587, 3.437], [2.365, 3.493, 0.973], [10.337, 9.939, 8.778], [0.66, 2.826, 3.7], [10.306, 9.001, 6.235], [3.707, 7.456, 8.009], [2.425, 3.683, 8.866], [3.56, 7.156, 4.797], [8.934, 7.51, 4.666], [5.989, 7.614, 9.413], [5.524, 8.98, 0.688], [0.613, 9.993, 1.775], [5.783, 8.725, 6.355], [7.104, 10.505, 5.026], [3.231, 9.401, 1.955], [5.461, 5.287, 8.253], [1.8, 6.26, 9.966], [1.508, 8.765, 3.785], [9.811, 5.348, 8.288], [2.945, 0.825, 8.477], [10.708, 5.62, 2.549], [9.6, 10.63, 0.64], [9.647, 8.287, 2.12], [2.03, 0.834, 0.667], [0.563, 3.646, 6.221], [8.057, 7.416, 7.585], [9.102, 4.944, 5.364], [2.655, 4.272, 4.291], [6.986, 1.568, 10.678], [8.206, 6.455, 10.423], [4.257, 5.496, 10.663], [7.909, 5.386, 2.749], [6.042, 5.921, 5.682], [4.639, 2.324, 9.846], [10.507, 7.618, 10.318], [0.644, 1.779, 9.588], [2.489, 2.146, 5.785], [1.746, 9.031, 9.881], [3.074, 5.361, 6.737], [5.039, 5.03, 3.168], [8.518, 1.96, 5.322], [4.635, 0.136, 6.218], [2.2, 0.401, 3.495], [9.202, 2.332, 7.806], [4.749, 1.154, 1.236], [8.567, 2.603, 2.624], [5.04, 10.135, 9.218], [0.8, 7.422, 7.908], [7.048, 10.703, 2.21], [4.818, 9.74, 3.989], [8.824, 10.853, 6.956], [6.043, 2.018, 3.744], [0.557, 0.414, 6.708], [7.872, 4.164, 9.707], [5.812, 3.642, 0.839]], "Si": [[1.913, 9.947, 2.731], [9.938, 9.894, 2.053], [9.159, 5.16, 9.744], [8.236, 1.415, 6.814], [5.935, 9.093, 10.082], [5.581, 10.011, 5.418], [10.366, 10.313, 7.177], [1.604, 3.282, 4.999], [5.553, 2.137, 0.232], [0.976, 7.604, 9.518]], "Sn": [[4.221, 5.285, 4.974], [7.761, 1.023, 3.677], [5.969, 7.085, 7.405], [2.276, 7.303, 6.391], [3.427, 5.446, 8.8], [5.07, 10.327, 2.094], [2.611, 2.185, 10.232]], "Zn": [[7.763, 0.027, 0.449], [1.779, 2.013, 2.249], [8.689, 9.372, 5.075], [3.898, 4.89, 1.568], [7.738, 2.377, 9.137], [7.614, 6.096, 4.581], [4.973, 0.995, 8.064], [9.665, 3.917, 6.862], [3.157, 7.626, 2.995]]}}, "run_times": ["r²SCAN response to a field in our DFT code, 4 runs (99 to 102 atoms): 27 to 30 s each on one H100."]}